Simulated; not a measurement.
{"fragment": "WBr5", "formula": "WBr5", "covered_by": "Si*, 18 in the cell, or 14.5 a nm²", "face": "tetragonal WSi₂(112)", "about": "Part of a network of reactions for the thermal atomic layer deposition of WSi2 on itself. The slab was cut from the crystal at rev-vdW-DF2's lattice (a = 3.226, c = 7.858 Å), and is 8.4 Å thick, with its lowest 57% of atoms held and Si outermost. In rev-vdW-DF2 it had the lowest surface energy of 19 endings of 9 low-index faces that aren't polar, each in its smallest cell, at chemical potentials midway between those of the film's equilibria with its two neighbouring solids. In rev-vdW-DF2's tests of this slab with Cl, CO and an adatom, a finer k-mesh than the energies' moved an energy of adsorption by up to 0.005 eV (0.3%), a wider cell (where the site was the same) by 0.04 eV (2.4%), and more held layers by 0.09 eV (5.5%), where the percentages are of those energies' mean size. Its outer atoms shift off their symmetric places, in patterns that lie within 0.02 eV a cell of one another. The film is taken to be this form of the crystal, though it may grow in another, or be amorphous.", "method": "Plane-wave PAW DFT in our DFT code. rev-vdW-DF2 made the structures and vibrations, from starts that learned potentials proposed, and r²SCAN+rVV10, optB88-vdW and RPBE are single points on those structures. optB88-vdW is close kin to rev-vdW-DF2, so their agreement shows little. RPBE has no dispersion, so it binds large fragments too weakly, to the slab and to each other. A star marks what is adsorbed. Energies are electronic, with no zero-point energy unless they say so. PET-MAD ran with D3 dispersion. The slab is W24Si60, with its lowest 48 atoms held, in a cell of 1.24 nm² by 27.5 Å, with a dipole correction. Its k-mesh is 2×2 shifted for structures and 3×3 for energies, which are extrapolated from a Gaussian smearing of 0.2 eV. Each energy had a search for lower electronic states. rev-vdW-DF2's also tested for a magnet, and the other methods have spin only where it found one. In a bond or a structure the slab's atoms are marked (s) and the layer's (l), and z is from the slab's highest atom under the layer alone. Atoms count as bonded within 1.22 times the sum of their covalent radii plus 0.1 Å, and hollows of different stacking aren't told apart. Wavenumbers are with the slab held still, so by the reduced mass the stretch of a bond to one of its atoms is too low, by up to about half where that atom is much the lighter. The layer is held still too, so the stretch of a heavy atom's bond to one of its light atoms can be several times too low. The layer serves as the surface. Its atoms stay near their places in the lowest arrangement found in which all touch the slab, and none of the slab's moves by over about 1.8 Å. Each energy is taken against that layer alone. Whatever the equation names is added to the whole layer. Whether such a layer would form, or last at a process's temperature, isn't tested here.", "the_layer_alone_in_rev-vdW-DF2": {"copies_by_their_bonds": {"Si to 1 Si": 7, "Si to 2 Si and 1 W": 6, "Si to 2 Si": 2, "Si to 1 Si and 1 W": 1, "Si to 3 Si and 1 W": 1, "Si to 3 Si": 1}, "contacts_of_bonding_length_between_copies": {"Si–Si": 27}, "it_rebuilds_the_face": "It moves atoms of the slab by up to about 1.4 Å."}, "known_errors": ["Against 9 binding energies of H, O and small molecules on Ru, Rh and Ir, derived from measurements, the mean absolute error was 0.33 eV (29% of the mean size) in rev-vdW-DF2, 0.49 (43%) in r²SCAN+rVV10, 0.33 (29%) in optB88-vdW and 0.29 (25%) in RPBE. In rev-vdW-DF2, all of them were too strong. RPBE's error is mostly that of NH₃ and two alkanes, which it binds too weakly or not at all. In rev-vdW-DF2, 7 differences between them of over 0.2 eV (0.61 on average) were 25% off, and 100% had the right sign. So rev-vdW-DF2 missed our pass mark (0.2 eV and 25%, with differences under 50% off and 85% right in sign). Trends between faces are barely tested. No measured case had a halogen, a precursor or a large ligand, or was on Mo or a compound.", "In all 26 whole reactions that were checked against tabulated enthalpies (of metal halides, carbonyls and RuO₄), all four methods put the way from the gaseous precursor to the film too far uphill, by a mean 1.6 to 1.9 eV a molecule (47% to 57% of the mean size). Their spread doesn't show this error, and how it's shared among the steps is unknown.", "That check is of clean faces. Among spectators only two values were checked, water's binding among O on Ru and CO's barrier to burning among O on Rh (with 0.44 of a layer, against the measured 0.5), and the mean absolute error was 0.18 eV (20% of the mean size) in rev-vdW-DF2, 0.33 (37%) in r²SCAN+rVV10, 0.18 (21%) in optB88-vdW and 0.27 (30%) in RPBE. These are too few for a pass.", "A lower arrangement may exist. A fragment that is no step's reactant has seldom had such a start.", "Of 161 random states and tops on covered faces, a search twice as long from another seed found one lower by over 0.1 eV for 29 (18%), by 1.12 eV at most, and only a higher one for 25. It found one for 1 of the 2 that had none.", "In 14 random cases with no spin in the narrower cells, VASP's r²SCAN+rVV10 gave the saddles' heights over their two ends within 0.008 eV of this program's on average (1.0% of their mean size), and 0.04 eV at worst."], "search": "The learned potential PET-MAD relaxed 112 starts, and then 96 changes to the lowest. The starts brought the free molecule down onto the layer, and as that could bond its centre to the surface, 72 more were docked. Another learned potential relaxed the lowest again, with more starts. DFT relaxed 3 of the proposed structures.", "reaction": "WBr5(g) → WBr5*", "its_energy_eV": {"covered": {"rev-vdW-DF2": -3.26, "r²SCAN+rVV10": -3.68, "optB88-vdW": -3.31, "RPBE": -1.5, "range": "2.18 eV, 74% of their mean size (0.42 eV without RPBE)", "signs": "agree"}, "clean": {"rev-vdW-DF2": -3.42, "r²SCAN+rVV10": -3.75, "optB88-vdW": -3.39, "RPBE": -1.75}}, "rise_from_the_clean_face_eV": {"rev-vdW-DF2": 0.16, "r²SCAN+rVV10": 0.07, "optB88-vdW": 0.07, "RPBE": 0.24, "range": "0.17 eV, 126% of their mean size (0.09 eV without RPBE)", "signs": "agree"}, "in_rev-vdW-DF2": {"bonded": "W to 2 Si; Br to 1 Si (×3)", "bonded_on_the_clean_face": "W to 2 Si and 1 W; Br to 1 Si (×4)", "bonds_to_the_slab_Å": {"W1–Si(l)": [2.52, 2.52], "Br3–Si(l)": [2.5], "Br5–Si(l)": [2.42], "Br6–Si(l)": [2.4]}, "own_bonds_Å": {"W1–Br2": 2.46, "W1–Br3": 2.65, "W1–Br4": 2.54, "W1–Br5": 2.75, "W1–Br6": 2.7}, "bader_charge_e": -1.19, "bader_charges_e": {"W1": 1.17, "Br2": -0.42, "Br3": -0.44, "Br4": -0.45, "Br5": -0.51, "Br6": -0.53}, "work_function_eV": {"the_layer_alone": 4.77, "with_it": 5.37}, "moment_of_the_cell_μB": 1.29, "structure_Å": "W1 0.00 0.00 3.82; Br2 -1.32 -2.06 4.03; Br3 -2.06 1.54 4.48; Br4 0.50 -0.03 6.31; Br5 2.23 -1.61 3.89; Br6 1.53 2.20 4.16; Si(l) -1.31 1.29 2.10; Si(l) 0.58 -0.25 1.39; Si(l) 2.76 -2.80 1.85; Si(l) 1.61 3.54 2.16"}, "doubts": ["Some of these results are doubtful; see the notes after them."], "notes_on_the_results": {"doubts": ["On PET-MAD 12 of 112 starts of WBr5* broke up, so it may split as it lands. Its state is only the lowest that stayed whole."]}, "run_times": ["a search for a fragment's layers with the learned potential PET-MAD (113 atoms): 3,032 s on 16 vCPUs (AMD EPYC).", "anneals by molecular dynamics, and relaxations with a learned potential, and not DFT (102 atoms): 103 s on one shared H100.", "relaxations with a learned potential, and not DFT, 2 runs (102 to 108 atoms): 2 to 30 s each on one shared H100.", "rev-vdW-DF2 relaxation of a slab in our DFT code, 8 runs (102 to 108 atoms): 54 to 239 s each on 16 vCPUs (AMD EPYC, Intel Xeon).", "rev-vdW-DF2 single point on a slab in our DFT code, with a search for lower electronic states, 3 runs (102 atoms): 28 to 286 s each on 16 vCPUs (AMD EPYC).", "a search for a fragment's poses with the learned potential PET-MAD (108 atoms): 1,271 s on 16 vCPUs (AMD EPYC).", "r²SCAN+rVV10 single point on a slab in our DFT code, with a search for lower electronic states (102 atoms): 154 s on 16 vCPUs (AMD EPYC).", "optB88-vdW single point on a slab in our DFT code, with a search for lower electronic states (102 atoms): 45 s on 16 vCPUs (AMD EPYC).", "RPBE single point on a slab in our DFT code, with a search for lower electronic states (102 atoms): 51 s on 16 vCPUs (AMD EPYC).", "rev-vdW-DF2 single point on a slab in our DFT code, with a search for lower electronic states (108 atoms): 138 s on 32 vCPUs (AMD EPYC).", "rev-vdW-DF2 force constants of an adsorbate by finite differences in our DFT code (108 atoms): 1,682 s on 16 vCPUs (Intel Xeon).", "r²SCAN+rVV10 single point on a slab in our DFT code, with a search for lower electronic states (108 atoms): 194 s on 32 vCPUs (AMD EPYC).", "optB88-vdW single point on a slab in our DFT code, with a search for lower electronic states (108 atoms): 110 s on 32 vCPUs (AMD EPYC).", "RPBE single point on a slab in our DFT code, with a search for lower electronic states (108 atoms): 92 s on 32 vCPUs (AMD EPYC)."]}